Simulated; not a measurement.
{"formula": "Ti3Nb2In3", "space_group": "Immm", "property": "relaxed structure and formation energy", "method": {"name": "r²SCAN", "program": "dft", "known_error": "On alloys and other crystals with few anions or none in our tests, it missed measured formation enthalpies by 0.05 eV per atom and volumes by 1.5% on average. Its competing phases and elements may have used any of our builds. Put on one zero, their energies agreed within 0.13 meV per atom in nine of ten, but about one magnetic run in fifty ended in another state."}, "notes": ["A learned potential took the relaxation's first steps, and DFT finished it. No distortion of lower symmetry was looked for, except any that an order of spins or orbitals brings, so the crystal may be unstable against one.", "The hull is built from a list of measured and predicted phases of these elements, in the same method. Most of those were relaxed by a learned potential and then loosely by DFT, which in a few left the potential's cell as it was.", "In our tests the cohesive energies of 22 transition metals missed by 0.4 eV per atom on average, and a compound carries its elements' errors in proportion.", "The states at the Fermi level are averaged over about 0.1 eV.", "A label such as Ti1 counts that element's sites, in the structure's order.", "The formation energy is relative to ω-Ti (lower in r²SCAN than its usual form), bcc Nb and tetragonal In.", "Our list of phases has no other structure of this formula, so none was compared.", "r²SCAN can give a metal moments that are too large, or that the real one lacks, and can choose the wrong order."], "structure": {"cell": {"a": 3.934, "b": 4.367, "c": 17.676}, "sites": [["Ti", "2a", 0, 0, 0], ["Ti", "4j", 0.5, 0, 0.1231], ["Nb", "4i", 0, 0, 0.2437], ["In", "2c", 0.5, 0.5, 0], ["In", "4j", 0.5, 0, 0.3708]], "relaxed_in": "r²SCAN", "before_relaxation": {"source": "a calculated one from the Alexandria database", "space_group": "Immm", "cell": {"a": 3.977, "b": 4.306, "c": 17.696}, "sites": [["Ti", "2a", 0, 0, 0], ["Ti", "4j", 0.5, 0, 0.1225], ["Nb", "4i", 0, 0, 0.2451], ["In", "2c", 0.5, 0.5, 0], ["In", "4j", 0.5, 0, 0.3722]]}}, "values": {"formation_energy_eV_per_atom": -0.173, "energy_above_hull_meV_per_atom": 37, "cohesive_energy_eV_per_atom": 4.44, "band_gap_eV": 0.0, "states_at_fermi_level_per_eV_per_atom": 0.58, "unenhanced_sommerfeld_coefficient_mJ_per_K2_per_mol_of_atoms": 1.37, "density_g_per_cm3": 7.37, "volume_Å3_per_atom": 18.98, "magnetic_order": "antiferromagnetic", "kind_of_order_is_decided_in_this_method": true, "net_moment_μB_per_formula_unit": 0.0, "dimensions_of_bonding": 3, "is_polar": false, "nearest_neighbours_Å": {"Ti–Nb": 2.9, "Ti–Ti": 2.93, "Ti–In": 2.94}, "neighbours": {"Ti1": "4 Ti at 2.93 Å and 8 In (4 at 2.94 and 4 at 3.16 Å) [cuboctahedron]", "Ti2": "4 Nb (2 at 2.90 and 2 at 3.21 Å), 2 Ti at 2.93 Å and 6 In (4 at 2.94 and 2 at 3.08 Å) [cuboctahedron]", "Nb": "4 Ti (2 at 2.90 and 2 at 3.21 Å), 4 Nb at 2.95 Å and 4 In (2 at 2.98 and 2 at 2.99 Å) [cuboctahedron]", "In1": "8 Ti (4 at 2.94 and 4 at 3.08 Å) and 4 In at 3.01 Å [cuboctahedron]", "In2": "6 Ti (4 at 2.94 and 2 at 3.16 Å), 4 Nb (2 at 2.98 and 2 at 2.99 Å) and 2 In at 3.01 Å [cuboctahedron]"}, "lowest_mixture_of_other_formulas": [{"formula": "TiNbIn", "space_group": "P6_3/mmc", "share_of_atoms": 0.75, "formation_energy_eV_per_atom": -0.193, "structure_is_by_analogy": true}, {"formula": "TiIn", "space_group": "P4/mmm", "share_of_atoms": 0.25, "formation_energy_eV_per_atom": -0.263, "structure_is_from": "the Materials Project"}], "energy_above_that_mixture_meV_per_atom": 37}, "run_times": {"relaxation_and_ground_state": ["The learned potential PET-MAD, first guess at the structure, which DFT may not use (8 atoms): 16 s on 4 vCPUs (AMD EPYC).", "r²SCAN single point, 6 runs (8 atoms): from 9 s (200 k-points, light settings) to 25 s (200 k-points, spin-polarised, light settings) on 4 vCPUs (AMD EPYC), summing to 99 s.", "r²SCAN single point, 13 runs (spin-polarised): from 11 s (16 atoms, 96 k-points, light settings) to 61 s (16 atoms, 400 k-points) on 16 vCPUs (AMD EPYC), summing to 4.4 min.", "r²SCAN relaxation (8 atoms, 243 k-points, spin-polarised, 4 steps): 65 s on 16 vCPUs (AMD EPYC).", "r²SCAN relaxation, 3 runs (spin-polarised): from 17 s (8 atoms, 243 k-points, 7 steps) to 60 s (16 atoms, 400 k-points, 5 steps) on 16 vCPUs (AMD EPYC), summing to 2.0 min.", "r²SCAN single point, 2 runs (8 atoms, spin-polarised): 51 s (640 k-points) and 64 s (800 k-points) on 16 vCPUs (AMD EPYC).", "r²SCAN single point with band energies (16 atoms, 400 k-points, bands at 225 k-points, spin-polarised): 64 s on 16 vCPUs (AMD EPYC).", "Together these used 2.9 vCPU-hours."]}}